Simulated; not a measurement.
{"formula": "C12H30O24Sm2", "space_group": "P-1", "property": "refractive index and optical absorption", "method": {"name": "r²SCAN+rVV10 by independent particles, moved to HSE06's gap, without excitons, local fields, phonons or spin–orbit coupling", "program": "our DFT code", "known_error": "We have no test with 4f electrons held in the core, and in our tests on 54 other crystals with direct gaps over 1.2 eV, it missed the refractive index measured below the gap by 3% on average."}, "notes": ["Local fields would lower the index and the absorption most for light polarised perpendicular to its layers. In our tests on four layered semiconductors, that index less the one within the layers was 0.2 to 0.6 too high, so a large birefringence may be half the real one, and a small one many times too small or of the wrong sign. The 4f electrons of Sm are held in the core, so every transition from or to them is missing, and the real crystal can absorb light below these onsets.", "Coordinates of k are in the reciprocal axes of the conventional cell.", "The remaining notes are on the crystal's structure and ground state.", "Sm is calculated as trivalent, with its 4f electrons held in the core, so their moment and levels are left out. Its PAW file is pslibrary's, regenerated with an added f projector that was set by agreement with VASP.", "Sm's empty 4f level may really lie below the conduction band, and narrow the gap.", "The gap in r²SCAN+rVV10 is usually too narrow, unless a real 4f level lies inside it."], "caution": "Some of these results are doubtful; see the notes after them.", "values": {"refractive_index_at_long_wavelengths": 1.59, "electronic_permittivity": 2.54, "refractive_index_at_589_nm": 1.61, "refractive_index_at_589_nm_by_polarisation": {"at 29° from b": 1.54, "at 41° from c": 1.59, "at 37° from a": 1.7}, "birefringence_at_long_wavelengths": 0.14, "birefringence_at_589_nm": 0.16, "abbe_number": 38, "onset_of_direct_absorption_at_1_per_μm_eV": 5.11, "onset_above_band_gap_eV": 0.6, "onset_of_direct_absorption_at_10_per_μm_eV": 5.28, "direct_absorption_at_589_nm_per_μm": 0, "efficiency_of_an_ideal_solar_cell_0.5_μm_thick_by_direct_absorption_percent": 0.0}, "structure": {"cell": {"a": 6.025, "b": 10.432, "c": 10.996, "alpha": 70.43, "beta": 80, "gamma": 89.15}, "sites": [["Sm", "2i", 0.0071, 0.3723, 0.224], ["H", "2i", 0.029, 0.8981, 0.406], ["H", "2i", 0.076, 1.002, 0.2615], ["H", "2i", 0.1866, 0.6097, 0.4983], ["H", "2i", 0.1775, 0.463, 0.6044], ["H", "2i", 0.1843, 0.2235, 0.6505], ["H", "2i", 0.1654, 0.885, 0.032], ["H", "2i", 0.2239, 0.786, 0.319], ["H", "2i", 0.2816, 0.6601, 0.2752], ["H", "2i", 0.2946, 0.34, 0.4374], ["H", "2i", 0.3406, 0.4441, 0.9096], ["H", "2i", 0.3269, 0.0429, 0.4077], ["H", "2i", 0.4227, 0.2965, 0.632], ["H", "2i", 0.4372, 0.289, 0.3306], ["H", "2i", 0.4504, 0.5146, 0.7635], ["H", "2i", 0.4677, 0.0312, 0.0996], ["C", "2i", 0.1881, 0.6715, 0.0491], ["C", "2i", 0.2589, 0.8647, 0.588], ["C", "2i", 0.2813, 0.8149, 0.0035], ["C", "2i", 0.3463, 0.2244, 0.113], ["C", "2i", 0.3981, 0.9834, 0.4923], ["C", "2i", 0.4845, 0.8612, 0.9323], ["O", "2i", 0.0272, 0.9068, 0.3141], ["O", "2i", 0.0706, 0.8363, 0.5651], ["O", "2i", 0.0941, 0.6321, 0.9745], ["O", "2i", 0.1352, 0.5575, 0.5918], ["O", "2i", 0.1693, 0.1648, 0.1925], ["O", "2i", 0.1941, 0.5978, 0.166], ["O", "2i", 0.2762, 0.3074, 0.6018], ["O", "2i", 0.3071, 0.4765, 0.8207], ["O", "2i", 0.3107, 0.7029, 0.3388], ["O", "2i", 0.323, 0.3546, 0.3422], ["O", "2i", 0.3278, 0.7919, 0.6912], ["O", "2i", 0.3743, 0.3525, 0.0763]], "relaxed_in": "r²SCAN+rVV10", "starting_structure": "a measured one from the Crystallography Open Database"}, "ground_state": {"method": "r²SCAN+rVV10", "program": "our DFT code", "energy_above_hull_meV_per_atom": 88, "magnetic_order_without_4f_moments": "none"}, "notes_on_the_results": {"notes": ["Every transition is moved up by 1.20 eV, which makes the least direct gap 4.63 eV, as in HSE06. The band gap in HSE06 is 4.51 eV, and without phonons nothing is absorbed between the two.", "The transition across r²SCAN+rVV10's least direct gap, at the zone-boundary point k = (0.5, 0, 0), is forbidden or nearly so: its Kane energy 2|p|²/m is under 0.01 eV. The first transition at that point whose mean Kane energy is 1 eV or more lies 0.76 eV higher.", "Direct absorption that is under 1 per μm, but can still matter in a thick piece, begins at the least direct gap of 4.63 eV.", "Some polarisation reaches 1 per μm at 4.83 eV, but from 4.87 to 5.05 eV none does, and only at 5.37 eV do they all. The first polarisation lies at 33° from c and the last at 29° from b, 54° apart. In between, the strongest absorption falls back to 0.19 per μm, at 4.96 eV.", "Up to 12 eV, the mean ε₂, smoothed by 0.1 eV, has peaks of 2.2 at 5.4 eV, 1.8 at 9.5 eV and 2.1 at 10.9 eV.", "A weaker band lies below the main absorption, and the onset at 1 per μm may be either's.", "The onsets share the error of HSE06's gap. In our tests on crystals other than halides to which it gave 4 to 6 eV, HSE06 missed 14 measured band gaps by 0.4 eV on average, nearly always too narrow, and 28 edges of absorption by as much, either way.", "The remaining notes are on the crystal's structure and ground state.", "Its volume ends 6% smaller than in the measured structure from which it began. The calculation leaves out thermal and zero-point expansion."]}, "run_times": {"this_property": ["Our DFT code, HSE06 single point with band energies (68 atoms, 12 k-points, bands at 6 k-points): 5.3 min on 32 vCPUs (AMD EPYC).", "Our DFT code, r²SCAN+rVV10 single point with independent-particle optics (68 atoms, 36 k-points, 18-point k-mesh for the optics, 291 bands, k·p interpolation between the k-points): 62 s on 16 vCPUs (AMD EPYC).", "Our DFT code, r²SCAN+rVV10 single point with independent-particle optics (68 atoms, 36 k-points, 1 k-point for the optics, 104 empty bands): 48 s on 16 vCPUs (AMD EPYC).", "Together these used 3.3 vCPU-hours."]}}